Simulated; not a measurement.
{"property": "capture of carriers at a defect's level", "host": "wurtzite ZnO", "formula": "ZnO", "space_group": "P6_3mc", "defect": "Cu on a site of Zn next to a vacancy of O", "symbol": "Cu_Zn–v_O", "level": "(0/-1)", "series": ["Capture at the levels of Cu_Zn–v_O in wurtzite ZnO", "Capture at the (0/-1) level of Cu_Zn in wurtzite ZnO, alone and with a neighbouring defect", "Capture at the (0/-1) level of v_O in wurtzite ZnO, alone and with a neighbouring defect"], "method": "Every value is calculated by DFT, and not measured, in our plane-wave PAW DFT code. Each is under its method's name: the screened hybrid HSE06; DD-r²SCAN, which is r²SCAN with a share of 1/ε∞ = 0.229 of unscreened exact exchange; the middle-range hybrid HISS; or plain r²SCAN, whose gap is too narrow. The cell has 140 sites, on r²SCAN's lattice, with one mean-value k-point and smooth cutoffs centred on 510 eV (HSE06 and HISS) and 540 eV (DD-r²SCAN and r²SCAN). Each charge's start came from a search of many sites, shapes and spins in r²SCAN and HSE06, on an earlier build. HSE06 relaxed those starts. To find two states that a downhill path joins, one charge's structure is then given the other charge and relaxed. Each method relaxed both states at those spins, and followed each along the line through the minima, with closed shells kept unpolarised. Lower electronic states were searched for at both minima's structures, and not at the other points. The points take a looser SCF tolerance than the default, which moved a test's energy by under 0.2 meV. Where the carrier leaves its orbital on the defect, the difference of the two curves is extended as a straight line. Levels have Kumagai and Oba's correction (Phys. Rev. B 89, 195205), and count from that method's own band edges. The ions beyond the cell are added, as a second vibration that a point charge displaces, to the relaxation energies, Huang–Rhys factors, light, barriers and cross-sections. Cross-sections follow Alkauskas, Yan and Van de Walle (Phys. Rev. B 90, 075202), on each method's anharmonic curves. All take HSE06's electron–phonon coupling with the bands within 26 meV of the edge, uncorrected for the cell's charge, and a point charge's Sommerfeld factor at HSE06's harmonic mean mass. That analysis is by our own code. There is no spin–orbit coupling, dispersion term, vibrational entropy or narrowing of the gap by vibrations.", "lab_check": {"result": "This kind missed most of the marks that were set before it was compared with measurements. Only its levels passed. The figures are HSE06's, mostly for Si, Ge and GaN, and no gate oxide or silicon nitride was checked.", "levels": "Passed in HSE06 and DD-r²SCAN, and missed in the other two. 55 of 57 were found, and missed by 0.13 eV on average (10% of the gap), and by up to 0.67. DD-r²SCAN's missed by 0.13, HISS's by 0.18 and r²SCAN's by 0.28. Differences within a host missed by 0.14 eV, which is 90% of their mean size, though those over 0.2 eV had the right sign in 93% of pairs. The only three in oxides (Ga₂O₃ and ZnO) were all about 0.4 eV too shallow (34 to 71% of their depth). HSE06's gaps of GaN and AlN are 8% too narrow, and the other hybrids' 5 to 16% too wide. Oxides' gaps may be further off.", "relaxation_energies": "Missed. 20 were too large by 0.17 eV on average (53% of the measured mean), as an offset and not a factor, and the other hybrids' were larger still. In GaN about 0.07 eV of that comes from how the measured ones are defined. Changes within a host were good to 28%, and those over 0.1 eV had the right sign in 96% of pairs. Ten phonon energies were 37% too low, largely as they leave out the ions beyond the cell.", "light": "Missed. All 16 energies were too low, by 0.45 eV on average (17%; DD-r²SCAN's missed by 12% and HISS's by 11%) and by up to 1.3 in ZnO, though changes over 0.2 eV within a host all had the right sign. Ten widths in GaN were within 11% on average, but their order was unreliable.", "cross_sections": "Missed badly. 30 of 44 got a value. The 16 that release under three times their relaxation energy were off by a median factor of 10, and by up to 10⁵. The other 14 were off by a median factor of about 6,000, and by up to 10¹⁰ or more, nearly all too low, as were all 7 at attractive centres.", "barriers": "Missed. The cross-sections' own had a value for only 11, which missed by 0.02 eV on average, or as much as their size. Of the 16 classical barriers on the curves, 8 were under 0.1 eV, and the rest were 0.12 to 2.3 eV. So a high barrier or a small cross-section here doesn't show that the real capture is slow."}, "known_error": "A random sample, of 69 levels of 25 defects, was repeated in HSE06 in a cell about twice as large, at one k-point. In gaps over 2 eV the levels moved by 0.3% of the gap on average, the relaxation energies by 1.5% of their mean and the barriers by 5% of theirs. In narrower gaps those were 1.3%, 7% and 27%, the last mostly in a few cases. Cross-sections typically moved under twofold, but at worst by over 10⁵ (in Ge). By the later, fuller set of those repeats, about one in nine distances between the minima, and one in seven Huang–Rhys factors, moved by 10% or more. Searching 26 crossings in all coordinates changed their barriers by about 20% of their mean, and lowered 5 by over 0.1 eV. In a small cell, VASP's HSE06 repeated 172 sums of the two relaxation energies to 0.3% of their mean in the wider gaps, and to 0.5% in the narrower. In one more it ended in another electronic state, and was 55% higher. A barrier that rests on an extended curve is rough. Searching 61 defects again, with three times the random moves, found a lower state at 7 of their 183 stable charges (4%).", "definitions": "Q is the mass-weighted distance along the straight line from the higher charge's minimum (x = 0) to the lower's (x = 1). A charge's relaxation energy is its energy at the other's structure above its own minimum. Its phonon energy is from the cell's curvature along Q about that minimum, and its Huang–Rhys factor counts the phonons in its relaxation. A barrier on the curves is the least classical energy at which the two states meet, with the carrier at its band's edge. Tunnelling or a crossing off the line can make a real activation energy far lower, and a repulsive centre's field adds to it. Marcus's is (released − λ)²/4λ, for the mean relaxation energy λ, where the two are within twofold. A capture is inverted if it releases more than the final charge's relaxation energy. Light's energies are vertical ones, between the level and that band's edge. They're given where they lie in the gap and both charges keep the carrier on the defect, and don't show that it glows. A width is at half height, for a Gaussian. It takes one vibration along the line for all those in the cell, and so is narrower than they would give wherever soft and stiff ones both take part. A cross-section is for direct capture by many phonons alone, into one final structure, and is the coefficient over √(3kT/m), with the density-of-states mass. It leaves out capture through excited or hydrogen-like states, other vibrations, Auger capture and light, so a real one can be far larger. The carrier is taken to be in its band, though many oxides trap holes by themselves. A host's atom between the sites, with an empty site beside it, has sometimes just swung aside by about 1 Å, with its bonds whole. A small v is a vacancy.", "notes_with_values_in_HSE06_unless_they_name_another_method": ["Some of these results are doubtful; see the notes after them."], "band_gap_eV": {"HSE06": 2.54, "DD-r²SCAN": 3.35, "HISS": 3.46, "r²SCAN": 1.26}, "level_above_valence_band_eV": {"HSE06": 1.83, "DD-r²SCAN": 2.44, "HISS": 2.38, "r²SCAN": 0.81}, "distance_between_the_minima_u½Å": {"HSE06": 4.6, "DD-r²SCAN": 4.77, "HISS": 5.02, "r²SCAN": 2.83}, "longest_move_of_an_atom_Å": {"HSE06": 0.5, "DD-r²SCAN": 0.53, "HISS": 0.56, "r²SCAN": 0.23}, "part_of_each_relaxation_energy_from_ions_beyond_the_cell_eV": 0.21, "states": [{"charge": 0, "net_spin_μB": 1, "structure_in_HSE06": "One Cu lies on a 4-fold site of Zn, with 3 O at 1.91 to 1.95 Å. A 4-fold site of O is empty, 1.95 Å from the Cu.", "relaxation_energy_eV": {"HSE06": 0.91, "DD-r²SCAN": 1.09, "HISS": 1.07, "r²SCAN": 0.59}, "phonon_energy_meV": {"HSE06": 16, "DD-r²SCAN": 16, "HISS": 16, "r²SCAN": 20}, "Huang_Rhys_factor": {"HSE06": 48.0, "DD-r²SCAN": 59.0, "HISS": 57.0, "r²SCAN": 22.0}}, {"charge": -1, "net_spin_μB": 0, "structure_in_HSE06": "One Cu lies 0.52 Å from a 4-fold site of Zn, with 3 O at 2.16 to 2.17 Å and 3 Zn at 2.57 to 2.58 Å. A 4-fold site of O is empty, 1.45 Å from the Cu.", "relaxation_energy_eV": {"HSE06": 1.1, "DD-r²SCAN": 1.13, "HISS": 1.18, "r²SCAN": 0.7}, "phonon_energy_meV": {"HSE06": 22, "DD-r²SCAN": 22, "HISS": 22, "r²SCAN": 26}, "Huang_Rhys_factor": {"HSE06": 43.0, "DD-r²SCAN": 45.0, "HISS": 48.0, "r²SCAN": 22.0}}], "electron_capture": {"reaction": "Cu_Zn–v_O(0) + e⁻ → Cu_Zn–v_O(-1)", "centre": "neutral", "energy_released_eV": {"HSE06": 0.72, "DD-r²SCAN": 0.91, "HISS": 1.08, "r²SCAN": 0.45}, "barrier_on_the_curves_eV": {"HSE06": 0.03, "DD-r²SCAN": 0.01, "HISS": 0.0, "r²SCAN": 0.02}, "Marcus's_barrier_eV": {"HSE06": 0.02, "DD-r²SCAN": 0.01, "HISS": 0.0, "r²SCAN": 0.02}, "absorbed_light_that_frees_the_carrier_eV": {"HSE06": 1.63, "DD-r²SCAN": 2.0, "HISS": 2.15, "r²SCAN": 1.04}, "direct_multiphonon_cross_section_at_300_K_cm²": {"HSE06": 8.2e-17}, "in_HSE06": {"coupling_eV_per_u½Å": 0.018, "coupling_taken_at": "Cu_Zn–v_O(0)", "Sommerfeld_factor_at_300_K": 1.0, "coefficient_at_300_K_cm³_per_s": 1.9e-09, "cross_section_cm²": {"150 K": 5.9e-17, "450 K": 8.5e-17}, "its_activation_energy_near_300_K_eV": 0.01}}, "hole_capture": {"reaction": "Cu_Zn–v_O(-1) + h⁺ → Cu_Zn–v_O(0)", "centre": "attractive", "energy_released_eV": {"HSE06": 1.83, "DD-r²SCAN": 2.44, "HISS": 2.38, "r²SCAN": 0.81}, "barrier_rests_on_an_extended_curve_in": "HSE06, DD-r²SCAN, HISS and r²SCAN", "barrier_on_the_curves_eV": {"r²SCAN": 0.03}, "Marcus's_barrier_eV": {"HSE06": 0.17, "DD-r²SCAN": 0.4, "HISS": 0.35, "r²SCAN": 0.01}, "emitted_light_eV": {"HSE06": 0.91, "DD-r²SCAN": 1.35, "HISS": 1.31, "r²SCAN": 0.22}, "doubts_on_the_cross_section": "An attractive centre often captures much faster through its hydrogen-like states.", "direct_multiphonon_cross_section_at_300_K_cm²": {"HSE06": 6.9e-17, "DD-r²SCAN": 7e-20, "HISS": 2.5e-19}, "its_range_among_the_hybrids_in_decades": 3.0, "in_HSE06": {"coupling_eV_per_u½Å": 0.0049, "coupling_taken_at": "Cu_Zn–v_O(0)", "Sommerfeld_factor_at_300_K": 15.0, "coefficient_at_300_K_cm³_per_s": 6.1e-10, "cross_section_cm²": {"150 K": 2.4e-17, "450 K": 1.7e-16}, "its_activation_energy_near_300_K_eV": 0.05}}, "agreement_between_methods": {"the_level_lies": {"in the gap's upper half": "HSE06, DD-r²SCAN, HISS and r²SCAN"}, "the_lower_barrier_on_the_curves_is": {"the electron's": "HSE06, DD-r²SCAN and HISS", "neither, within 0.05 eV or both too high": "r²SCAN"}, "the_electron's_capture_is": {"not inverted": "HSE06, DD-r²SCAN, HISS and r²SCAN"}, "the_hole's_capture_is": {"inverted": "HSE06, DD-r²SCAN, HISS and r²SCAN"}, "range_of_λ_among_the_hybrids_as_percent_of_its_mean": 11}, "atoms_in_HSE06": {"orbital_that_takes_the_carrier": "By Löwdin's projections at x = 0.4 and one k-point, which can make like atoms differ, it has 73% on Cu1 (mostly d) and 12% on O1 (mostly p), and 1% on the half of the atoms that is furthest from the defect.", "bonds_and_near_distances_that_change_most_Å_from_0_to_-1": ["Zn2–Cu1 3.046 → 2.578", "Zn1–Cu1 3.045 → 2.578", "Zn3–Cu1 3.001 → 2.575", "O1–Cu1 1.908 → 2.161", "O3–Cu1 1.949 → 2.170", "O2–Cu1 1.948 → 2.169", "Zn1–Zn3 2.796 → 2.832", "Zn2–Zn3 2.797 → 2.832"], "shortest_distances_between_a_vacancy's_neighbours_Å": ["Zn–Cu 3.00 → 2.57 (3.21 in the perfect crystal)", "Zn–Cu 3.05 → 2.58 (3.24 in the perfect crystal)", "Zn–Cu 3.05 → 2.58 (3.24 in the perfect crystal)", "Zn–Zn 2.80 → 2.83 (3.21 in the perfect crystal)", "Zn–Zn 2.80 → 2.83 (3.21 in the perfect crystal)", "Zn–Zn 2.85 → 2.86 (3.24 in the perfect crystal)"], "columns": "atom | place at x = 0, in Å from the defect's middle | move to x = 1, in Å | moments at x = 0 and 1, in μB | Bader charges likewise", "nearest_atoms": ["Cu1 | 0.00 -0.93 0.30 | 0.00 0.49 -0.11 | 0.77 0.00 | 1.04 0.38", "Zn1 | -1.42 1.76 0.24 | 0.00 -0.06 0.04 | 0.00 0.00 | 0.95 0.98", "Zn2 | 1.43 1.76 0.24 | 0.00 -0.06 0.04 | 0.00 0.00 | 0.95 0.98", "Zn3 | 0.00 0.96 -2.03 | 0.00 -0.08 0.01 | 0.00 0.00 | 0.92 0.98", "O1 | 0.00 -0.95 2.21 | 0.00 0.04 0.09 | 0.10 0.00 | -1.25 -1.29", "O2 | 1.63 -1.84 -0.26 | -0.04 0.01 -0.04 | 0.05 0.00 | -1.29 -1.29", "O3 | -1.63 -1.84 -0.26 | 0.04 0.01 -0.03 | 0.05 0.00 | -1.29 -1.29", "O4 | 0.00 -0.88 -2.82 | 0.00 -0.03 -0.09 | 0.01 0.00 | -1.30 -1.30"]}, "curves_in_HSE06": {"columns": "x | Q in u½Å | the cell's energy in eV above its own minimum, of Cu_Zn–v_O(0) | of Cu_Zn–v_O(-1). Brackets mark a point that the curve leaves out, as one charge's electrons are changing their state there or before it, and a dash one that wasn't obtained.", "points": ["-2.24 | -10.28 | 2.566 | –", "-1.64 | -7.54 | 1.380 | (3.402)", "-1.04 | -4.80 | 0.577 | 2.448", "-0.45 | -2.09 | 0.117 | 1.564", "0.00 | 0.00 | 0.000 | 0.888", "0.20 | 0.92 | 0.026 | 0.613", "0.40 | 1.84 | 0.112 | 0.370", "0.60 | 2.76 | 0.264 | 0.176", "0.80 | 3.68 | (0.469) | 0.047", "1.00 | 4.60 | (0.704) | 0.000", "1.35 | 6.22 | (1.287) | 0.170", "1.65 | 7.59 | (1.998) | 0.631", "1.94 | 8.91 | (2.969) | 1.430", "2.22 | 10.23 | – | 2.629"]}, "host_crystal": {"primitive_cell_Å": ["3.2354 0.0000 0.0000", "-1.6177 2.8020 0.0000", "0.0000 0.0000 5.2115"], "supercell_matrix": [[2, 4, -1], [1, -3, -1], [-4, -3, -1]], "nearest_image_Å": 12.4, "means_over_directions_in_r²SCAN": {"optical_permittivity": 4.36, "static_permittivity": 9.08, "mean_longitudinal_optical_phonon_meV": 70}, "masses_of_one_band_and_valley_in_HSE06": {"electron": {"density_of_states": 0.25, "harmonic_mean": 0.25}, "hole": {"density_of_states": 1.7, "harmonic_mean": 0.7}}}, "notes_on_the_results": {"notes_with_values_in_HSE06_unless_they_name_another_method": ["Cu_Zn–v_O(0) is never the lowest charge (a negative U), by at least 0.13 eV: +1 and -1 are equal at 1.96 eV from the valence band's edge.", "In HSE06, DD-r²SCAN and HISS the carrier changes its orbital on the defect between the minima. The curves keep to one orbital, so barriers beyond that change are less sure.", "In r²SCAN an atom ended over 0.25 Å from its start, so the values are for another structure than HSE06's."]}, "run_times": ["HSE06 relaxation and search for lower electronic states in our DFT code, 3 runs (139 atoms): 18 to 60 s each on one H100.", "HSE06 in our DFT code: both charges' relaxations, the points of both curves, and the searches for lower electronic states (139 atoms): 198 s on one H100.", "HSE06 relaxation of the perfect supercell, and band edges in the primitive cell, in our DFT code (140 atoms): 13 s on one H200.", "HSE06 electron–phonon couplings with the band edges in our DFT code (139 atoms): 122 s on one H100.", "DD-r²SCAN in our DFT code: both charges' relaxations, the points of both curves, and the searches for lower electronic states (139 atoms): 283 s on one H100.", "DD-r²SCAN relaxation of the perfect supercell, and band edges in the primitive cell, in our DFT code (140 atoms): 17 s on one H200.", "HISS in our DFT code: both charges' relaxations, the points of both curves, and the searches for lower electronic states (139 atoms): 256 s on one H100.", "HISS relaxation of the perfect supercell, and band edges in the primitive cell, in our DFT code (140 atoms): 26 s on one H200.", "r²SCAN in our DFT code: both charges' relaxations, the points of both curves, and the searches for lower electronic states (139 atoms): 883 s on 32 vCPUs (AMD EPYC 9755).", "r²SCAN relaxation of the perfect supercell, and band edges in the primitive cell, in our DFT code (140 atoms): 12 s on 32 vCPUs (AMD EPYC)."]}